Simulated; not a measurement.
{"formula": "KNaBa2I6", "space_group": "R3", "property": "electric field gradients and quadrupole couplings", "method": {"name": "r²SCAN+rVV10", "program": "dft", "known_error": "In our tests on 74 crystals, 83 quadrupole couplings of various elements lay typically 10% from the measured ones, and within 25% four times in five, though small ones can be far off."}, "notes": ["The gradients are for atoms at rest. Vzz is the tensor's principal value of largest size. A coupling is the size of eQVzz/h, for the isotope's tabulated quadrupole moment Q (Stone, IAEA, INDC(NDS)-0833, 2021). A site's number counts its element's sites in the structure's order.", "Spin–orbit coupling is left out, which can move the gradients at and beside I. In our tests it moved some heavy elements' by next to nothing, and Bi's in Bi₂Se₃ by over half.", "The remaining notes are on the crystal's structure and ground state.", "The gap of a halide in r²SCAN+rVV10 is typically 25 to 35% too narrow, by our tests.", "With spin–orbit coupling a gap in r²SCAN+rVV10 is usually too narrow, so it needn't be nearer the real one than the gap without."], "values": {"sites": {"K": {"Vzz_1e21_V_per_m2": 0.36, "asymmetry": 0.0, "isotope": "39K", "quadrupole_coupling_size_MHz": 0.53, "highest_NQR_line_MHz": 0.265}, "Na": {"Vzz_1e21_V_per_m2": 0.03, "asymmetry": 0.0, "isotope": "23Na", "quadrupole_coupling_size_MHz": 0.075, "highest_NQR_line_MHz": 0.037}, "Ba1": {"Vzz_1e21_V_per_m2": 1.65, "asymmetry": 0.0, "isotope": "137Ba", "quadrupole_coupling_size_MHz": 9.44, "highest_NQR_line_MHz": 4.72}, "Ba2": {"Vzz_1e21_V_per_m2": 2.71, "asymmetry": 0.0, "isotope": "137Ba", "quadrupole_coupling_size_MHz": 15.5, "highest_NQR_line_MHz": 7.74}, "I1": {"Vzz_1e21_V_per_m2": 6.85, "asymmetry": 0.53, "Vzz_axis": "at 83° to its shortest bond (to Na)", "isotope": "127I", "quadrupole_coupling_size_MHz": 114, "highest_NQR_line_MHz": 32.6}, "I2": {"Vzz_1e21_V_per_m2": -6.91, "asymmetry": 0.62, "Vzz_axis": "at 84° to its shortest bond (to Na)", "isotope": "127I", "quadrupole_coupling_size_MHz": 115, "highest_NQR_line_MHz": 32.4}}}, "structure": {"cell": {"a": 8.543, "c": 22.537}, "sites": [["K", "3a", 0, 0, 0], ["Na", "3a", 0, 0, 0.4947], ["Ba", "3a", 0, 0, 0.2954], ["Ba", "3a", 0, 0, 0.8005], ["I", "9b", -0.0059, 0.7047, 0.4025], ["I", "9b", 0.0354, 0.3391, 0.5661]], "relaxed_in": "r²SCAN+rVV10", "starting_structure": "a calculated one from the Alexandria database"}, "ground_state": {"method": "r²SCAN+rVV10", "program": "dft", "energy_above_hull_meV_per_atom": 75, "magnetic_order": "none"}, "notes_on_the_results": {"notes": ["By Löwdin's projections, I1's p orbital along the axis of Vzz holds 1.78 electrons, and the two across it 1.87 each on average; I2's p orbital along the axis of Vzz holds 1.88 electrons, and the two across it 1.82 each on average. These counts move charge from anions to cations, so they compare only between sites with like neighbours, and to about 0.03 electron. In our tests an imbalance of under 0.2 electron followed the gradient poorly."]}, "run_times": {"this_property": ["r²SCAN+rVV10 single point with electric field gradients (10 atoms, 98 k-points): 58 s on 4 vCPUs (Intel Xeon).", "r²SCAN+rVV10 single point (10 atoms, 98 k-points): 68 s on 4 vCPUs (Intel Xeon).", "Together these used 8.4 vCPU-minutes."]}}